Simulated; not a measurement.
{"formula": "Ba2EuUO6", "space_group": "P2_1/c", "property": "plasma frequency and Fermi velocity", "method": {"name": "r²SCAN", "program": "The DFT code and BoltzTraP2 26.3.1", "known_error": "In our tests on 28 metals, its plasma frequencies missed the measured ones by 13% in the median and were mostly too high, most of all in the magnets Fe and FeSn, at 1.7 and 2.6 times the measured."}, "notes": ["BoltzTraP2 interpolated the bands from 468 irreducible k-points. The sums over the Fermi surface are at 300 K, without spin–orbit coupling. The plasma frequency is Drude's, unscreened. All electrons are taken to have one mean free path λ, which isn't calculated. Correlations that make electrons heavier are left out.", "In reality an actinide's 5f bands are much changed by spin–orbit coupling and by correlation, which are left out, so these figures are only a rough guide wherever those bands reach the Fermi level.", "r²SCAN puts europium's filled 4f states too high, so the real crystal may be a semiconductor, with no Fermi surface.", "These are the figures of the magnetic order that is given, and can change much with that order.", "The remaining notes are on the crystal's structure and ground state.", "r²SCAN can make the volume of a compound of divalent Eu 5% too small. It also binds trivalent Eu too weakly, by about 0.6 eV for each Eu atom beyond its usual error, in our test against measurement.", "A partly filled 5f shell has several states in r²SCAN, and a calculation can end in one that is up to 0.1 eV per atom above the lowest, with another gap and another ranking of the magnetic orders.", "The ground state's moments on uranium are the spins alone, without the orbital moments that spin–orbit coupling brings. The real moments on uranium, and their order, may be quite different, or they may vanish.", "r²SCAN can give a metal moments that are too large, or that the real one lacks, and can choose the wrong order."], "caution": "Some of these results are doubtful; see the notes after them.", "structure": {"cell": {"a": 6.232, "b": 6.218, "c": 10.74, "beta": 125.25}, "sites": [["Ba", "4e", 0.2566, 0.024, 0.75], ["Eu", "2a", 0, 0, 0], ["U", "2d", 0.5, 0, 0.5], ["O", "4e", 0.1857, 0.0205, 0.2638], ["O", "4e", 0.2752, 0.7086, 0.0398], ["O", "4e", 0.3376, 0.2329, 0.0448]], "relaxed_in": "r²SCAN", "starting_structure": "a guess, made by putting other elements into another crystal's structure, and relaxing or resizing it with learned potentials"}, "values": {"plasma_frequency_eV": 0.19, "rms_fermi_velocity_1e5_m_per_s": 0.12, "resistivity_times_mean_free_path_1e-16_ohm_m2": 203, "lowest_plasma_frequency_eV": 0.11, "highest_plasma_frequency_eV": 0.22, "resistivity_times_mean_free_path_along_best_axis_1e-16_ohm_m2": 157, "resistivity_times_mean_free_path_along_worst_axis_1e-16_ohm_m2": 410, "spin_polarisation_of_current_percent": 100}, "ground_state": {"method": "r²SCAN", "program": "dft", "energy_above_hull_meV_per_atom": 0, "magnetic_order": "ferromagnetic", "kind_of_order_is_decided_in_this_method": false}, "notes_on_the_results": {"notes": ["The plasma frequency is 0.22 eV along b, 0.21 at 4° from a and 0.11 at 4° from the normal to the ab plane, with a root mean square of 0.19.", "The resistivity times λ is 157 × 10⁻¹⁶ Ω m² along b, 167 at 4° from a and 410 at 4° from the normal to the ab plane, with a harmonic mean of 203.", "The mean plasma frequency is 0.19 eV for the majority spin and 0.00 eV for the minority spin, which add in squares. In these sums the two spins have 1.61 and 0.00 states per eV and atom. With one relaxation time, the current's spin polarisation is 100%, in favour of the majority spin.", "A plasma frequency under 0.2 eV may be mostly the k-mesh's noise.", "The remaining notes are on the crystal's structure and ground state.", "Learned potentials relaxed some other structures of this formula and put them higher, and DFT didn't calculate them, so one may still be lower.", "Its Eu has a moment of about 6 μB, which marks it as trivalent, or nearly so. The real trivalent ion has no moment in its ground state, since its orbital moment, which is left out here, cancels its spin. r²SCAN also puts its one empty majority-spin 4f level at or just above the Fermi level, which closes any real gap or makes it far too narrow.", "The magnetic order is undecided, since the lowest states are too close to rank with confidence.", "r²SCAN puts europium's filled 4f states too high, which often closes a gap, and then makes its magnetic order unreliable. In that functional the crystal's electrons nearly fill whole bands, so the real one may well be a semiconductor. r²SCAN puts the filled 5f levels of uranium too high and the empty ones too low, which can close a gap, and then makes its magnetic order unreliable. Such salts are usually insulators, so the real crystal may well have a gap."]}, "run_times": {"this_property": ["r²SCAN single point with band energies, 5 runs (20 atoms, 256 k-points, spin-polarised): from 63 s (bands at 320 k-points) to 2.6 min (bands at 185 k-points) on 16 vCPUs, summing to 10 min.", "BoltzTraP2, band interpolation and Boltzmann transport, 3 runs (20 atoms, 4 bands): from 2 s (67 irreducible k-points) to 3 s (468 irreducible k-points) on 4 vCPUs (AMD EPYC), summing to 7 s.", "Together these used 2.7 vCPU-hours."]}}